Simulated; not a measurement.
{"formula": "GeO2", "space_group": "P4_2/mnm", "property": "point defect", "of": {"defect": "Mn on Ge's site"}, "method": {"name": "r²SCAN supercell at one k-point, searched from several starting structures in PBEsol, relaxed in VASP, given its energies by single points in our DFT code, corrected for its size, and set against HSE06's band edges", "program": "VASP 6.6.1 for the supercells' structures, with our DFT code for their energies, our DFT code for the band edges and the permittivity, and pydefect 0.10.1 for the correction", "known_error": "Twenty-nine levels of Ti to Cu, nearly all in tetrahedral semiconductors, were 0.2 eV from measured ones on average, but both in gaps of over 3.5 eV were 0.8 too high; formation energies were 0.5 eV off for Schottky and Frenkel pairs, nearly all in halides, and a like calculation of neutral oxygen vacancies was 0.8 eV off. All those tests but the oxygen vacancies' had VASP's energies for the supercells, and not our DFT code's. The cells weren't relaxed again in our DFT code, which would usually change the energies only slightly. A capture's relaxation and emission peak are more sensitive to that."}, "notes": ["Charges from +3 to −1 were calculated, in a supercell of 96 atoms whose images lie 10.5 Å apart. There, at one mean-value k-point, away from Γ, VASP relaxed 25 defect structures with PBEsol, and then, with r²SCAN, the best at each charge that the defect held. A relaxation stops, often at its first step in the second functional, once it is predicted to gain under 4 meV more in the first or 8 meV in the second, and that gain is counted. One that runs out of steps may have up to 50 meV left. The size correction (after Kumagai and Oba) uses a static permittivity of 10.4 to 14.1 by axis.", "Where Mn has a partly filled d or f shell, its levels are less sure, since r²SCAN misplaces such a shell.", "The remaining notes are on the crystal's structure and ground state.", "The gap in r²SCAN is typically 20 to 30% too narrow, by our tests."], "caution": "Some of these results are doubtful; see the notes after them.", "values": {"host_band_gap_eV": 3.73, "stable_charges": [0, -1], "transition_levels": [{"charges": "0/-1", "above_valence_band_eV": 3.16, "below_conduction_band_eV": 0.58}], "formation_energy_with_fermi_level_at_valence_band_top_eV": {"+1": 1.02, "0": 0.07, "-1": 3.22}, "formation_energy_with_fermi_level_in_mid_gap_eV": 0.07, "growth_for_these_energies": {"favours_the_defect": "most", "chemical_potentials_from_elements_at_0_K_eV": {"Mn": -3.83, "Ge": -3.25}, "in_equilibrium_with": ["solid MnO₂ from the Materials Project"]}, "unpaired_electrons": {"0": 3, "-1": 4}, "capture_of_a_carrier": {"charge_before": -1, "captures": "hole", "zero_phonon_line_eV": 3.16, "relaxation_energy_eV": 0.97, "mean_phonon_energy_meV": 88, "huang_rhys_factor": null, "classical_barrier_to_nonradiative_capture_eV": null, "emission_peak_if_radiative_eV": 2.19, "emission_width_at_300_K_eV": 0.71}}, "structure": {"cell": {"a": 4.411, "c": 2.87}, "sites": [["Ge", "2a", 0, 0, 0], ["O", "4f", 0.306, 0.306, 0]], "relaxed_in": "r²SCAN", "starting_structure": "a calculated one from the Materials Project"}, "ground_state": {"method": "r²SCAN", "program": "our DFT code", "energy_above_hull_meV_per_atom": 0, "magnetic_order": "none"}, "notes_on_the_results": {"notes": ["Aligned by the mean electrostatic potential, HSE06's valence-band top lies 0.93 eV below r²SCAN's, and its conduction-band bottom 0.32 eV above r²SCAN's, whose gap is 2.48 eV with the supercell's settings. Unless it is said below, a deep level stays put while those edges move, so its depth changes by that edge's shift.", "The formation energies and levels are from single points in our DFT code with r²SCAN, at the same k-point, on the structures that VASP relaxed: the perfect cell's and the defect's at charges of +1, 0 and −1. The elements' energies are our DFT code's too, as the chemical potentials are. The structures, the spins, the orbitals that decide which states count and the relaxation that follows a capture are VASP's. So are r²SCAN's own gap and band edges above.", "At a charge of 0, with three unpaired electrons and 95% of the atoms' spin on one Mn, it has 6 O at 1.89 Å, where Ge had 6 O at 1.88 to 1.91 Å. At a charge of −1, with four unpaired electrons and 94% of the atoms' spin on one Mn, it has 6 O at 1.92 to 2.01 Å, where Ge had 6 O at 1.88 to 1.91 Å.", "At a charge of −1 the defect can capture a hole from the valence-band top, which frees 3.16 eV. The atoms then move, by 1.0 amu^½ Å in mass-weighted distance, and give 0.97 eV to phonons, so the emission peaks at 2.19 eV. Of that relaxation, 0.33 eV is the correction for the cell's size, mostly for the ions' polarisation beyond it. The motion and its forces are only those within the cell. By the forces that set off that motion, the phonons' mean energy is 88 meV. That makes the band 0.69 eV wide at half its height in the cold, and 0.71 eV at 300 K. The classical barrier to capture and the Huang–Rhys factor are too sensitive to the small forces that were left on the initial structure to be given. Any error in HSE06's gap passes into these energies. Stiff modes rule the phonons' mean energy, so a Huang–Rhys factor made from it would be a lower bound. This isn't the light of a transition within Mn's own d or f shells, which wasn't calculated. In our tests in GaN, this method's emission peaks were 0.15 to 0.9 eV too low.", "O₂ is taken as no richer than at 1000 K and 1 bar, and all else is at 0 K. With the Fermi level less than 0.51 eV below the conduction-band bottom its energy is below zero, so it would form until it had pushed the Fermi level back.", "Only the nearest neighbours are listed, so longer bonds may be left out. HSE06 often makes so wide a gap too narrow, by a few tenths of an eV or, in the widest, by over 2 eV, so levels may lie further from one edge or both than is given, and one just inside the true gap may be missed. The edges' error also passes into the formation energies of charged states, and of those with a shallow or localised carrier.", "The remaining notes are on the crystal's structure and ground state.", "The crystal's relaxation began in space group Pnnm with 6 atoms in the primitive cell, and ended within 0.03 Å of the higher symmetry of space group P4_2/mnm."]}, "run_times": {"this_property": ["Our DFT code, r²SCAN single point, 5 runs: from 4 s (6 atoms, 160 k-points) to 71 s (96 atoms, 1 k-point, spin-polarised) on 4 vCPUs, summing to 3.4 min.", "Our DFT code, HSE06 single point (6 atoms, 200 k-points): 8 s on 16 vCPUs (AMD EPYC).", "Our DFT code, r²SCAN single point with band energies (6 atoms, 490 k-points, bands at 4 k-points): 6 s on 4 vCPUs (AMD EPYC).", "Our DFT code, r²SCAN DFPT Γ-point phonons, permittivity and Born charges with their ground state (6 atoms, 250 k-points, further k-points of its own for the field's response): 23 s on 4 vCPUs (AMD EPYC).", "pydefect, finite-size charge corrections, 25 runs: 2 to 3 s each on 4 vCPUs (AMD EPYC), summing to 65 s.", "Its runs, timed or not, include those on the perfect crystal, and any on an element, but not those behind its hull of competing phases."]}}